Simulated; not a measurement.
{"step": "Rh(CH2CHCH2)(CO)2* + H* → Rh(CO)2* + CH3CHCH2*", "covered_by": "H*, 20 in the cell, or 12.6 a nm²", "face": "MnP-type RhSi(011)", "about": "Part of a network of reactions for the thermal atomic layer deposition of RhSi on itself. The slab was cut from the crystal at rev-vdW-DF2's lattice (a = 5.570, b = 3.107, c = 6.393 Å), and is 7.0 Å thick, with its lowest 50% of atoms held and Si outermost. In rev-vdW-DF2 it had the lowest surface energy of 38 endings of 9 low-index faces that aren't polar, each in its smallest cell, at chemical potentials midway between those of the film's equilibria with its two neighbouring solids. In rev-vdW-DF2's tests of this slab with Cl, CO and an adatom, a finer k-mesh than the energies' moved an energy of adsorption by up to 0.02 eV (1.2%), and more held layers by 0.05 eV (3.8%), where the percentages are of those energies' mean size. The film is taken to be this form of the crystal, though it may grow in another, or be amorphous.", "method": "Plane-wave PAW DFT in our DFT code. rev-vdW-DF2 made the structures and vibrations, from starts that learned potentials proposed, and r²SCAN+rVV10, optB88-vdW and RPBE are single points on those structures. optB88-vdW is close kin to rev-vdW-DF2, so their agreement shows little. RPBE has no dispersion, so it binds large fragments too weakly, to the slab and to each other. A star marks what is adsorbed. Energies are electronic, with no zero-point energy unless they say so. PET-MAD ran with D3 dispersion. The slab is Rh48Si48, with its lowest 48 atoms held, in a cell of 1.58 nm² by 25 Å, with a dipole correction. Its k-mesh is 2×2 shifted for structures and 2×2 shifted for energies, which are extrapolated from a Gaussian smearing of 0.2 eV. Each energy had a search for lower electronic states. rev-vdW-DF2's also tested for a magnet, and the other methods have spin only where it found one. In a bond or a structure the slab's atoms are marked (s) and the layer's (l), and z is from the slab's highest atom under the layer alone. Atoms count as bonded within 1.22 times the sum of their covalent radii plus 0.1 Å, and hollows of different stacking aren't told apart. Wavenumbers are with the slab held still, so by the reduced mass the stretch of a bond to one of its atoms is too low, by up to about half where that atom is much the lighter. The layer is held still too, so the stretch of a heavy atom's bond to one of its light atoms can be several times too low. The layer's copies are spectators, and whatever the equation names is added to them. Every structure has that same count, which stay whole on the slab but are arranged anew, and its energy is taken against the layer alone, as its own search arranged it, which needn't be the lowest way. What is added can squeeze the spectators into the rest of a small cell, which can cost more than on a wide face at this coverage. Only a metal atom that is added, bare or in a complex, may bond to spectators, and not if one of its ligands is their like. Any other bond to one counts as another species, and so as another step. Whether such a layer would form, or last at a process's temperature, isn't tested here. Each reactant and product is at its lowest found, in a cell of its own with the whole layer. But Rh(CH2CHCH2)(CO)2* was sought by landing the free molecule, so a lower form may lie behind a barrier. A path may pass through such a form, and the values still count from the given one.", "the_layer_alone_in_rev-vdW-DF2": {"copies_by_their_bonds": {"H to 1 Rh": 12, "H to 1 Si": 8}}, "search": "The learned potential PET-MAD began 64 scans, and refined the lowest. DFT tried 1 of its lowest paths, and a lower one may exist. Moves between sites, of the spectators too, are taken to be faster than the step.", "known_errors": ["Against 15 barriers of small molecules on Ru, Rh, Ir and NiAl, derived from measurements (three are those of functionals that match molecular beams, one of them RPBE), the mean absolute error was 0.41 eV (46% of the mean size) in rev-vdW-DF2, 0.50 (55%) in r²SCAN+rVV10, 0.35 (39%) in optB88-vdW and 0.16 (18%) in RPBE. On average rev-vdW-DF2 put the 7 from the gas 0.56 eV (77%) too low, the 5 splittings on the surface 0.29 eV (31%) too low and the 3 recombinations 0.28 eV (22%) too high. In rev-vdW-DF2, 29 differences between them of over 0.2 eV (0.87 on average) were 58% off, and 86% had the right sign. So rev-vdW-DF2 missed our pass mark (0.2 eV and 25%, with differences under 50% off and 85% right in sign). RPBE met it. Trends between faces are barely tested. No measured case had a halogen, a precursor or a large ligand, or was on Mo or a silicide.", "In all 26 whole reactions that were checked against tabulated enthalpies (of metal halides, carbonyls and RuO₄), all four methods put the way from the gaseous precursor to the film too far uphill, by a mean 1.6 to 1.9 eV a molecule (47% to 57% of the mean size). Their spread doesn't show this error, and how it's shared among the steps is unknown.", "That check is of clean faces. Among spectators only two values were checked, water's binding among O on Ru and CO's barrier to burning among O on Rh (with 0.44 of a layer, against the measured 0.5), and the mean absolute error was 0.18 eV (20% of the mean size) in rev-vdW-DF2, 0.33 (37%) in r²SCAN+rVV10, 0.18 (21%) in optB88-vdW and 0.27 (30%) in RPBE. These are too few for a pass.", "A lower arrangement may exist. A fragment that is no step's reactant has seldom had such a start.", "Of 161 random states and tops on covered faces, a search twice as long from another seed found one lower by over 0.1 eV for 29 (18%), by 1.12 eV at most, and only a higher one for 25. It found one for 1 of the 2 that had none.", "In 14 random cases with no spin in the narrower cells, VASP's r²SCAN+rVV10 gave the saddles' heights over their two ends within 0.008 eV of this program's on average (1.0% of their mean size), and 0.04 eV at worst."], "outcome": "The top is a saddle that was converged on DFT's forces, with a negative curvature along its mode. DFT relaxations from its two sides gave the structures before and after it. Those could stop at 0.05 eV/Å, so either may be a shelf and no true minimum. It's the highest point of a path of several stages, not all of which DFT followed.", "top_above_the_reactants_eV": {"covered": {"rev-vdW-DF2": 1.05, "r²SCAN+rVV10": 1.15, "optB88-vdW": 1.06, "RPBE": 1.0, "range": "0.15 eV, 14% of their mean size (0.10 eV without RPBE)"}}, "rates": {"about": "By transition-state theory, at kT/h over the highest in free energy of the top and the two sides, with no tunnelling, diffusion or count of equivalent paths. Where two fragments meet, a constant is per site, and is to be multiplied by both coverages. The adsorbate's atoms vibrate harmonically on a rigid slab, with imaginary modes and those under 50 cm⁻¹ raised to that, which understates the entropy of what is loosely bound. They leave out the layer's own vibrations and the entropy of its arrangements. The products apart have no energy here, so no rise to them is counted.", "°C": [200, 300, 400], "forward": {"rev-vdW-DF2_zero_point_change_to_the_top_eV": -0.06, "rev-vdW-DF2_prefactor_over_the_top_at_300_°C_per_s": "1.6e+13", "log10_rate_constant_per_s": {"rev-vdW-DF2": [2.6, 4.5, 5.9], "r²SCAN+rVV10": [1.6, 3.7, 5.2], "optB88-vdW": [2.5, 4.4, 5.8], "RPBE": [3.1, 4.9, 6.2], "range": [1.5, 1.2, 1.0], "range_without_RPBE": [1.0, 0.8, 0.7]}}}, "in_rev-vdW-DF2": {"apart": {"Rh(CH2CHCH2)(CO)2*": "Rh to 4 Rh and 2 Si; C to 1 Si; C to 1 Rh (×2); Rh to a spectator's H", "H*": "H to 1 Rh"}, "along_the_path": {"before": {"eV_against_the_top_on_the_structures_mesh": -0.75, "parting_Rh1–C7_Å": 2.32, "forming_C2–H14_Å": 2.59, "bonded": "Rh to 4 Rh and 2 Si; C to 1 Si; C to 1 Rh; C to 2 Rh; H to 1 Rh"}, "top": {"eV_against_the_top_on_the_structures_mesh": 0.0, "parting_Rh1–C7_Å": 2.26, "forming_C2–H14_Å": 1.58, "bonded": "Rh to 4 Rh and 2 Si; C to 1 Si; C to 1 Rh (×2); H to 1 Rh and 1 Si"}, "after": {"eV_against_the_top_on_the_structures_mesh": -1.46, "parting_Rh1–C7_Å": 2.24, "forming_C2–H14_Å": 1.1, "bonded": "Rh to 4 Rh and 2 Si; C to 1 Rh (×2); Rh to a spectator's H"}}, "at_the_top": {"bonds_to_the_slab_Å": {"Rh1–Si(s)": [2.34, 2.51], "Rh1–Rh(s)": [2.75, 2.85, 2.88, 2.9], "C2–Si(s)": [2.23], "C10–Rh(s)": [2.11], "C12–Rh(s)": [2.06], "H14–Si(s)": [1.72], "H14–Rh(s)": [1.86]}, "own_bonds_Å": {"Rh1–C5": 2.48, "C2–C5": 1.47, "Rh1–C7": 2.26, "C5–C7": 1.4, "Rh1–C10": 2.04, "C10–O11": 1.17, "Rh1–C12": 2.05, "C12–O13": 1.19}, "bader_charge_e": -0.84, "bader_charges_e": {"Rh1": 0.03, "C2": -0.32, "C5": -0.09, "C7": -0.08, "C10": 0.83, "O11": -1.1, "C12": 0.77, "O13": -1.11}, "work_function_eV": {"the_layer_alone": 5.13, "with_it": 4.91}, "wavenumbers_cm-1": "1015i 72 92 108 118 152 157 170 189 239 248 275 328 370 373 393 411 437 452 487 517 580 782 879 910 949 983 991 1022 1182 1238 1369 1397 1472 1490 1761 1840 2983 3046 3059 3077 3154", "to_the_nearest_spectators_Å": ["H14–H(l) 1.90", "Rh1–H(l) 2.02", "H4–H(l) 2.30"], "structure_Å": "Rh1 0.00 0.00 0.78; C2 2.13 -2.11 2.17; H3 3.19 -2.26 2.38; H4 1.48 -2.91 2.55; C5 1.63 -0.76 2.49; H6 2.38 0.04 2.48; C7 0.35 -0.47 2.96; H8 -0.32 -1.29 3.23; H9 0.17 0.48 3.47; C10 -0.60 1.85 1.40; O11 -0.72 2.40 2.43; C12 -1.70 -1.12 1.01; O13 -2.09 -1.83 1.88; H14 2.22 -2.87 0.79; Si(s) -0.15 0.04 -1.73; Rh(s) -2.42 -0.38 -0.78; Rh(s) 1.88 1.20 -1.04; Rh(s) -0.84 2.18 -0.67; Rh(s) -0.38 -2.29 -0.88; Si(s) 1.78 -1.36 0.11; Rh(s) 2.23 -3.40 -0.99; H(l) 3.18 -4.37 0.15; H(l) 1.61 1.21 0.58; H(l) 0.34 -4.58 1.46"}}, "notes": ["The clean face's top is no saddle.", "The two faces' tops are bound in unlike ways, so their difference includes a change of path."], "doubts": ["Some of these results are doubtful; see the notes after them."], "notes_on_the_results": {"doubts": ["Past the top the new bond has formed, but the products are still joined. DFT didn't follow the rest of the way, so the barrier may be too low."]}, "run_times": ["a search for a fragment's layers with the learned potential PET-MAD (134 atoms): 4,256 s on 16 vCPUs (AMD EPYC).", "anneals by molecular dynamics, and relaxations with a learned potential, and not DFT (116 atoms): 100 s on one shared H100.", "relaxations with a learned potential, and not DFT (116 atoms): 1 s on one shared H100.", "rev-vdW-DF2 relaxation of a slab in our DFT code, 5 runs (116 atoms): 66 to 148 s each on 16 vCPUs (AMD EPYC, Intel Xeon).", "rev-vdW-DF2 single point on a slab in our DFT code, with a search for lower electronic states, 4 runs (116 to 130 atoms): 105 to 369 s each on 16 vCPUs (AMD EPYC, Intel Xeon).", "a search for a fragment's poses with the learned potential PET-MAD (109 atoms): 1,769 s on 16 vCPUs (AMD EPYC).", "a search for a step's saddles with the learned potential PET-MAD, 2 runs (110 to 130 atoms): 3,955 to 6,301 s each on 16 vCPUs (AMD EPYC, Intel Xeon).", "a search for a fragment's poses among spectators with the learned potential PET-MAD (129 atoms): 1,085 s on 16 vCPUs (AMD EPYC).", "rev-vdW-DF2 search for a saddle and its ends in our DFT code, with the learned potential PET-MAD choosing the steps (130 atoms): 6,496 s on 16 vCPUs (AMD EPYC).", "r²SCAN+rVV10 single point on a slab in our DFT code, with a search for lower electronic states, 2 runs (116 to 130 atoms): 126 to 194 s each on 16 vCPUs (AMD EPYC).", "optB88-vdW single point on a slab in our DFT code, with a search for lower electronic states, 2 runs (116 to 130 atoms): 59 to 157 s each on 16 vCPUs (Intel Xeon).", "RPBE single point on a slab in our DFT code, with a search for lower electronic states, 2 runs (116 to 130 atoms): 32 to 49 s each on 16 vCPUs (AMD EPYC, Intel Xeon).", "rev-vdW-DF2 force constants of an adsorbate by finite differences in our DFT code, 3 runs (130 atoms): 679 to 976 s each on 16 vCPUs (AMD EPYC, Intel Xeon)."]}